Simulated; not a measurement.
{"formula": "GeSi", "crystal": "ordered SiGe", "space_group": "F-43m", "property": "how much a point defect lowers the lattice thermal conductivity", "of": {"defect": "Pt on Ge's site", "site": "4a (0, 0, 0)", "charge": 0, "unpaired_electrons": 0, "guest's_distance_from_that_site_in_r²SCAN_Å": 0.15, "masses_amu": {"Pt": 195.1, "Ge": 72.6}, "1e20_per_cm3_as_percent_of_the_atoms": 0.21}, "series": ["Defects on Ge's site in ordered SiGe, at a charge of 0, as scatterers of heat", "Pt on Ge's site in ordered SiGe, at each charge, as a scatterer of heat", "Pt on Ge's site in different crystals, at a charge of 0, as a scatterer of heat"], "method": {"programs": "VASP 6.6.1 for the forces, phono3py 4.13 for three-phonon scattering and the Boltzmann equation, FourPhonon 1.3 for four-phonon scattering, and our own scripts for the sum over the three lowest branches, isotope scattering (by Tamura's formula), relaxations, force constants and T-matrix", "steps": ["The defect's spin and starting structure were taken from a separate search of ours in VASP, among several structures. By that search's energies in r²SCAN, set against HSE06's band edges, this is its stable charge for Fermi levels from 0.21 to 0.7 eV above the valence-band top, in a gap of 1.09 eV.", "It was relaxed in r²SCAN in supercells of 64 and 216 sites, and from r²SCAN's structure in HSE06 and in PBEsol in 64, each at that method's own lattice constants. Since one k-point can distort a defect in the small supercell, r²SCAN relaxed it there with 4 symmetric ones, and the force that one alone then leaves was taken out of the other two methods' relaxations. Its distances and stretching constants are given for the large supercell in r²SCAN, and for the small one in the other two.", "In each of those, force constants were calculated for the guest and its first neighbours, and for any far-moved or spin-bearing atoms and their neighbours, by moves of ±0.02 Å, with symmetry used for equivalent atoms. In r²SCAN's small supercell that was done for the nearest 17 atoms, out to about the second neighbours, and every method takes the outer ones' part from there. HSE06 and PBEsol take the change from the small supercell to the large one from r²SCAN. Further out, to about 11 Å, the change in the force constants comes from the defect's strain and the pure crystal's third-order constants.", "Each phonon's rate of scattering is the T-matrix's, which holds to all orders for one defect in an endless crystal (after Mingo and others, 2010). It's averaged over the defect's orientations, multiplied by the concentration, and added to the phonon's other rates. A rate that is given for a frequency is a weighted mean over the phonons within about 12% of it, each scaled to it as the fourth power (or within about 20% and as the square, for the pure crystal's). So near a sharp resonance it can be far from the rate at that very frequency. Mass and bonds interfere, so their separate parts don't add up to the whole. A resonance here is a frequency at which one scattering channel's phase shift rises through an odd multiple of π/2, where that channel scatters as strongly as it can. It may be sharp or very broad, and is counted only if the shift goes on by at least 0.1π before it falls back. The shifts are found with the crystal's spectrum smoothed over about 0.2% of its highest frequency, so a resonance that needs a sharper feature of that spectrum, such as a flat band's edge, isn't counted. In 200 tests on coarser grids of frequencies and wavevectors, 96% gave the same result within 3%. In the others the lowest resonance moved by up to 60%, or was found on only one grid.", "The pure crystal was relaxed in each method, at 0 K and with no thermal expansion. HSE06's was relaxed in r²SCAN with the hybrid's change in the forces and stress added, as found in a supercell of 64 atoms.", "Its harmonic force constants come from moving each atom by ±0.02 Å, in r²SCAN in a supercell of 216 atoms. HSE06's and PBEsol's are those, plus the method's own difference from r²SCAN in 64 atoms. Each supercell has one k-point, away from Γ, and a cutoff of 420 eV. The host's Ge has its d shell in the PAW core. The dipoles' long-range part has VASP's Born charges in PBEsol, and the electronic permittivity in r²SCAN from our DFT code.", "Its third- and fourth-order constants were fitted to the forces in small, randomly shaken supercells, in r²SCAN and in PBEsol. HSE06 has no fit of its own. It takes r²SCAN's, with the third order multiplied by 1.01, the ratio of the two methods' cubic forces in one shaken supercell.", "The conductivity is the lattice's alone, with three-phonon, four-phonon and natural isotope scattering, and is a mean over directions unless one is named. Relaxation times were summed over a mesh of 29,791 wavevectors, except in the three lowest branches, which our own script summed over 6,000 distinct ones that crowd towards Γ. There the three- and four-phonon rates are interpolated, with the three-phonon ones near Γ calculated on meshes two and four times as fine. For longer waves than were calculated, both are taken to fall as the square of the frequency. What the full solution of the Boltzmann equation adds to the relaxation times' result was taken from a mesh of 9,261 wavevectors, and the tunnelling between branches was added."], "known_error": "This method missed our pass mark against measurements at 300 K. For 11 impurities that give few free carriers, r²SCAN's added thermal resistivity is typically off by a factor of 1.6, either way, where the mark was 1.5. The worst three are off by 2.5 to 3, and the conductivity itself typically by 22%. Of 21 pairs of their samples that differ clearly, 15 are in the right order. A twelfth impurity gave no result. The change in the force constants is cut off beyond the nearest atoms, in every method alike. Against r²SCAN's own forces for a frozen sound wave, on ten dopants, that put the bonds' part of the scattering off by about 10% in the middle of the acoustic band, and by a typical factor of 1.5 (2.7 at worst) at the lowest frequencies tested, either way. Against published calculations of 12 defects, r²SCAN's added resistivity is within 40% for nine. For three shallow dopants it's about two to four times smaller than theirs, which we haven't explained."}, "results": {"r²SCAN": {"mean_conductivity_at_300_K_W_per_m_K": {"pure": 128, "1e17 per cm³": 125, "1e18 per cm³": 110, "1e19 per cm³": 66.1, "1e20 per cm³": 20.3, "1e21 per cm³": 3.88}, "defects_per_cm3_that_lower_it_by": {"a tenth": 6.4e+17, "half": 1.1e+19}, "with_1e20_defects_per_cm3": {"fall_at_300_K_percent": 84, "added_thermal_resistivity_at_300_K_m_K_per_kW": 41, "conductivity_at_300_K_with_part_of_the_scattering_W_per_m_K": {"the change of mass alone": 48.6, "the change of the bonds alone": 27.6}, "other_conductivities_W_per_m_K": {"at 200 K": {"pure": 194, "with_defects": 22.7}, "at 400 K": {"pure": 95.0, "with_defects": 18.5}, "at 600 K": {"pure": 61.1, "with_defects": 15.8}, "with boundaries that limit free paths to 20 nm, at 300 K": {"pure": 10.5, "with_defects": 6.97}, "with boundaries that limit free paths to 100 nm, at 300 K": {"pure": 29.5, "with_defects": 12.4}, "with boundaries that limit free paths to 1000 nm, at 300 K": {"pure": 73.1, "with_defects": 16.3}}, "below_which_half_of_the_heat_is_carried_by_relaxation_times_at_300_K": {"frequency_THz": {"pure": 2.1}, "free_path_nm": {"pure": 780}}, "mean_scattering_rates_of_phonons_at_300_K_per_ns": {"0.5 THz": {"by_the_defects": 45, "by_their_mass_alone": 0.029, "by_their_bonds_alone": 31, "in_the_pure_crystal": 0.74}, "1 THz": {"by_the_defects": 81, "by_their_mass_alone": 0.62, "by_their_bonds_alone": 150, "in_the_pure_crystal": 1.9}, "1.5 THz": {"by_the_defects": 40, "by_their_mass_alone": 5.9, "by_their_bonds_alone": 51, "in_the_pure_crystal": 2.6}, "2 THz": {"by_the_defects": 79, "by_their_mass_alone": 78, "by_their_bonds_alone": 38, "in_the_pure_crystal": 4.0}, "3 THz": {"by_the_defects": 95, "by_their_mass_alone": 56, "by_their_bonds_alone": 60, "in_the_pure_crystal": 22}, "4 THz": {"by_the_defects": 81, "by_their_mass_alone": 38, "by_their_bonds_alone": 71, "in_the_pure_crystal": 33}}}, "lowest_resonance": {"frequency_THz": 0.66}, "the_guest's_neighbours": [{"to": "3 Si", "distance_Å": 2.33, "stretching_constant_eV_per_Å2": 8.6}, {"to": "1 Si", "distance_Å": 2.34, "stretching_constant_eV_per_Å2": 9.5}], "Ge's_neighbours_in_the_pure_crystal": [{"to": "4 Si", "distance_Å": 2.4, "stretching_constant_eV_per_Å2": 7.3}], "principal_stiffnesses_against_moving_that_atom_alone_eV_per_Å2": {"Pt": [13.3, 13.3, 18.7], "Ge in the pure crystal": [12.7, 12.7, 12.7]}}, "HSE06": {"no_result": "Set in the endless crystal, the defect's force constants in HSE06 leave one distortion unstable, though the supercell showed no clear instability. So it lies too near an instability for harmonic scattering rates."}, "PBEsol": {"no_result": "By the symmetry of its structure in PBEsol, some of the guest's principal stiffnesses should be equal, but they came out 36% apart. So the force constants that PBEsol takes from r²SCAN don't fit that structure, and no values are given."}}, "agreement": "Fewer than two methods gave a result, so there's nothing to compare.", "structure": {"host": {"cell_in_Å": {"r²SCAN": {"a": 5.553}, "HSE06": {"a": 5.546}, "PBEsol": {"a": 5.56}}, "sites_in_r²SCAN": [["Ge", "4a", 0.0, 0.0, 0.0], ["Si", "4c", 0.25, 0.25, 0.25]], "starting_structure": "a calculated one from the Materials Project"}, "the_guest's_place_in_r²SCAN_as_fractions_of_the_cell": [0.984, 0.984, 0.016], "nearby_atoms_in_r²SCAN_in_Å_from_the_guest_with_x_along_a_and_y_in_the_plane_of_a_and_b": [["Pt", 0.0, 0.0, 0.0], ["Si", 1.44, 1.44, 1.12], ["Si", -1.12, 1.44, -1.44], ["Si", 1.44, -1.12, -1.44], ["Si", -1.35, -1.35, 1.35], ["Ge", -2.73, -2.73, -0.04], ["Ge", -2.63, 0.09, -2.81], ["Ge", 2.81, 0.08, 2.63], ["Ge", 2.81, -2.63, -0.08], ["Ge", 0.08, -2.63, -2.81], ["Ge", -2.63, 2.81, -0.08], ["Ge", 0.08, 2.81, 2.63], ["Ge", 0.05, -2.73, 2.73], ["Ge", -2.73, 0.05, 2.73], ["Ge", 2.89, 2.89, -0.11], ["Ge", 0.11, 2.89, -2.89], ["Ge", 2.89, 0.11, -2.89]]}, "notes": {"on all the methods": ["These values are for this defect alone, spread at random, with no clusters or precipitates. The higher concentrations may be far more than the crystal can dissolve.", "Spin–orbit coupling is left out.", "In r²SCAN, the added resistivity at 1e20 per cm³ changes by 0.72% without the finest mesh of wavevectors, by relaxation times, and by 8.7% if the second neighbours' own force constants come from the strain alone.", "The real material's atoms are disordered, which scatters phonons strongly. This ordered model conducts much better, so a defect lowers its conductivity by a larger share.", "The pure crystal's own force constants and scattering rates were calculated once beforehand, in 105 core-hours, which the runs below leave out."], "on r²SCAN": ["An atom beside the defect is held so loosely that it would move by 0.20 Å (root mean square) along its softest direction at 300 K, against 0.08 Å in the pure crystal. Harmonic force constants describe that poorly, so these values are rough."]}, "run_times": ["r²SCAN relaxation in VASP, 5 runs (64 to 216 atoms): 97 to 1,654 s each on 32 vCPUs (AMD EPYC, Intel Xeon).", "r²SCAN relaxation in VASP, 2 runs (64 atoms): 46 to 52 s each on 16 vCPUs (AMD EPYC).", "r²SCAN force constants in VASP, 3 runs (64 atoms): 263 to 1,968 s each on 16 vCPUs (AMD EPYC, Intel Xeon).", "the change in the force constants, and the supercell's stability, 6 runs: 1 to 2 s each on 4 vCPUs (AMD EPYC, Intel Xeon).", "r²SCAN force constants in VASP, 3 runs (216 atoms): 1,438 to 2,481 s each on 32 vCPUs (AMD EPYC, Intel Xeon).", "the T-matrix, and the Boltzmann equation in phono3py, 2 runs: 308 to 335 s each on 16 vCPUs (AMD EPYC, Intel Xeon).", "the scattering's phase shifts, for any resonances, 2 runs: 107 to 111 s each on 16 vCPUs (AMD EPYC).", "HSE06 relaxation in VASP, 5 runs (64 atoms): 198 to 1,540 s each on 16 vCPUs (AMD EPYC).", "HSE06 force constants in VASP, 2 runs (64 atoms): 1,311 to 2,062 s each on 16 vCPUs (AMD EPYC).", "the T-matrix, and the Boltzmann equation in phono3py, with no result: 28 s on 16 vCPUs (AMD EPYC).", "PBEsol relaxation in VASP, 3 runs (64 atoms): 55 to 262 s each on 16 vCPUs (AMD EPYC, Intel Xeon).", "PBEsol force constants in VASP, 2 runs (64 atoms): 140 to 263 s each on 16 vCPUs (AMD EPYC)."]}